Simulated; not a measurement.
{"formula": "NbWMo", "space_group": "P3m1", "property": "relaxed structure and formation energy", "method": {"name": "r²SCAN", "program": "dft", "known_error": "On alloys and other crystals with few anions or none in our tests, it missed measured formation enthalpies by 0.05 eV per atom and volumes by 1.5% on average. Its competing phases and elements may have used any of our builds. Put on one zero, their energies agreed within 0.13 meV per atom in nine of ten, but about one magnetic run in fifty ended in another state."}, "notes": ["A learned potential took the relaxation's first steps, and DFT finished it. No distortion of lower symmetry was looked for, except any that an order of spins or orbitals brings, so the crystal may be unstable against one.", "The values with spin–orbit coupling rest on a further run, with no atom moved. All the others leave it out.", "The hull is built from a list of measured and predicted phases of these elements, in the same method. Most of those were relaxed by a learned potential and then loosely by DFT, which in a few left the potential's cell as it was.", "In our tests the cohesive energies of 22 transition metals missed by 0.4 eV per atom on average, and a compound carries its elements' errors in proportion.", "The states at the Fermi level are averaged over about 0.1 eV.", "The formation energy is relative to bcc Nb, bcc W and bcc Mo."], "values": {"formation_energy_eV_per_atom": -0.071, "energy_above_hull_meV_per_atom": 35, "cohesive_energy_eV_per_atom": 6.75, "band_gap_eV": 0.0, "states_at_fermi_level_per_eV_per_atom": 0.45, "unenhanced_sommerfeld_coefficient_mJ_per_K2_per_mol_of_atoms": 1.06, "density_g_per_cm3": 12.59, "volume_Å3_per_atom": 16.39, "magnetic_order": "none", "formation_energy_with_spin_orbit_eV_per_atom": -0.064, "band_gap_with_spin_orbit_eV": 0.0, "states_at_fermi_level_with_spin_orbit_per_eV_per_atom": 0.45, "dimensions_of_bonding": 3, "is_polar": true, "nearest_neighbours_Å": {"W–Mo": 2.76, "Nb–Mo": 2.77}, "neighbours": {"Nb": "6 Mo (3 at 2.77 and 3 at 3.21 Å), 2 Nb at 2.78 Å and 6 W (3 at 2.78 and 3 at 3.18 Å)", "W": "6 Mo (3 at 2.76 and 3 at 3.22 Å), 2 W at 2.78 Å and 6 Nb (3 at 2.78 and 3 at 3.18 Å)", "Mo": "6 W (3 at 2.76 and 3 at 3.22 Å), 6 Nb (3 at 2.77 and 3 at 3.21 Å) and 2 Mo at 2.78 Å"}, "lowest_mixture_of_other_formulas": [{"formula": "Nb3W2Mo3", "space_group": "Immm", "share_of_atoms": 0.762, "formation_energy_eV_per_atom": -0.117, "structure_is_by_analogy": true}, {"formula": "NbW5", "space_group": "Cmmm", "share_of_atoms": 0.143, "formation_energy_eV_per_atom": -0.05, "structure_is_from": "Alexandria"}, {"formula": "NbWMo2", "space_group": "Fm-3m", "share_of_atoms": 0.095, "formation_energy_eV_per_atom": -0.107, "structure_is_from": "OQMD"}], "energy_above_that_mixture_meV_per_atom": 35}, "structure": {"cell": {"a": 4.522, "c": 2.776}, "sites": [["Nb", "1a", 0, 0, 0], ["W", "1b", "1/3", "2/3", 0.3474], ["Mo", "1c", "2/3", "1/3", 0.6707]], "relaxed_in": "r²SCAN", "before_relaxation": {"source": "a calculated one from the Alexandria database", "space_group": "P3m1", "cell": {"a": 4.536, "c": 2.796}, "sites": [["Nb", "1a", 0, 0, 0], ["W", "1b", "1/3", "2/3", 0.3459], ["Mo", "1c", "2/3", "1/3", 0.6711]]}}, "notes_on_the_results": {"notes": ["Another structure of this formula, one from Alexandria in space group I4mm, lies 20 meV per atom below the crystal. That structure has a formation energy of −0.092 eV per atom and 16.4 Å³ per atom, and is listed with 3 atoms in its primitive cell. On its own mesh of k-points, that structure's gap is zero in r²SCAN.", "No lower state came from starting with parallel or opposed spins."]}, "run_times": {"relaxation_and_ground_state": ["The learned potential PET-MAD, first guess at the structure, which DFT may not use (3 atoms): 11 s on 4 vCPUs (Intel Xeon).", "r²SCAN single point, 10 runs: from 7 s (3 atoms, 832 k-points, light settings) to 76 s (6 atoms, 512 k-points, spin-polarised, light settings) on 4 vCPUs (Intel Xeon), summing to 3.8 min.", "r²SCAN relaxation (3 atoms, 832 k-points, 8 steps): 23 s on 4 vCPUs (Intel Xeon).", "r²SCAN relaxation (3 atoms, 4,608 k-points, 7 steps): 11 s on 16 vCPUs (AMD EPYC).", "r²SCAN single point with band energies (3 atoms, 1,050 k-points, bands at 449 k-points): 17 s on 4 vCPUs (Intel Xeon).", "r²SCAN single point with density of states (3 atoms, 3,087 k-points): 21 s on 4 vCPUs (Intel Xeon).", "r²SCAN+SOC single point with density of states (3 atoms, 3,087 k-points): 20 s on 16 vCPUs (Intel Xeon).", "Together these used 28 vCPU-minutes."]}}